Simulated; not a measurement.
{"formula": "CaNpVO6", "space_group": "P2_1/c", "property": "Mössbauer parameters", "of": {"nucleus": "237Np"}, "method": {"name": "r²SCAN", "program": "dft", "known_error": "In our tests its isomer shifts missed 6 measured ones by 6 mm/s on average, of a range of 92."}, "notes": ["The parameters are for atoms at rest. They are calculated with harder PAW data than usual. Velocities are for the γ ray of 59.54 keV. They are calculated without the U, on the structure and in the magnetic order that r²SCAN+U gave. The coupling is eQVzz, for the ground level's tabulated quadrupole moment Q of +3886 mb (Stone, IAEA, INDC(NDS)-0833, 2021).", "The isomer shift is against NpAl₂, from the density at the nucleus by a straight line that is fitted to the measured shifts of 6 sites. So few sites, of which only one is in a metal, make the known error itself unsure. The one of Np(VI) was missed by 16 mm/s when it was left out of the fit. We haven't compared this nucleus's calculated couplings with measured ones.", "Spin–orbit coupling is left out, which can move the gradients at and beside Np. In our tests it moved some heavy elements' by next to nothing, and Bi's in Bi₂Se₃ by over half.", "The gradients are those of the magnetic state, whose order, uneven filling of the orbitals or slight distortion can give a site a gradient or an asymmetry that the structure's symmetry forbids.", "The remaining notes are on the crystal's structure and ground state.", "The ground state's moments on neptunium are the spins alone, without the orbital moments that spin–orbit coupling brings. The real moments on neptunium, and their order, may be quite different, or they may vanish.", "With spin–orbit coupling a gap in r²SCAN+U is usually too narrow, so it needn't be nearer the real one than the gap without.", "r²SCAN+U can choose the wrong magnetic order, or give one to a crystal that really has none."], "caution": "The crystal's structure or ground state is in some doubt; see the notes after the results.", "structure": {"cell": {"a": 5.09, "b": 11.037, "c": 8.87, "beta": 95.89}, "sites": [["Ca", "4e", 0.236, 0.1927, 0.4907], ["Np", "4e", 0.2383, 0.5664, 0.3367], ["V", "4e", 0.2772, 0.665, 0.7169], ["O", "4e", 0.0482, 0.6112, 0.5746], ["O", "4e", 0.0488, 0.049, 0.312], ["O", "4e", 0.0953, 0.7239, 0.8493], ["O", "4e", 0.4078, 0.7012, 0.1605], ["O", "4e", 0.4576, 0.0823, 0.6987], ["O", "4e", 0.4594, 0.1142, 0.0356]], "relaxed_in": "r²SCAN+U (U = 1 eV on Np and 1 eV on V)", "starting_structure": "a calculated one from the Alexandria database"}, "values": {"sites": {"Np": {"isomer_shift_mm_per_s": -24, "quadrupole_coupling_mm_per_s": null}}}, "ground_state": {"method": "r²SCAN+U", "program": "dft", "energy_above_hull_meV_per_atom": 32, "magnetic_order": "antiferromagnetic", "kind_of_order_is_decided_in_this_method": false}, "notes_on_the_results": {"notes": ["At Np the calculation gives a quadrupole coupling eQVzz of −63.99 mm/s, from Vzz = −32.7 at 73° to its shortest bond (to O) and η = 0.95, with Vzz in 10²¹ V/m².", "No quadrupole coupling is given as a value, since the f shell may be partly filled, and this calculation can't be relied on for which of its orbitals are filled.", "No hyperfine field is given, since at Np it usually comes mostly from the 5f electrons' orbital moment, which needs spin–orbit coupling.", "The remaining notes are on the crystal's structure and ground state.", "The crystal's relaxation began in space group P-31c with 18 atoms in the primitive cell, and didn't keep that symmetry.", "The magnetic order is undecided, since the states that were compared may fill their orbitals differently.", "Against the structure on which the magnetic orders were first compared, the lowest one's relaxation strains the crystal by up to 14.6% and shifts atoms by up to 1.01 Å.", "The electrons with a U may settle in several states, and this is the lowest that a search found in this cell. An order of f orbitals can distort a crystal far more here than it really does.", "The ground state's band edges weren't searched for again with spin–orbit coupling, so its gap with that may be too wide."]}, "run_times": {"this_property": ["r²SCAN single point, 2 runs (72 atoms, spin-polarised): 1.7 min (12 k-points) and 5.3 min (54 k-points) on 16 vCPUs (Intel Xeon).", "r²SCAN single point with electric field gradients (72 atoms, 54 k-points, spin-polarised, 800 eV cutoff): 7.9 min on 32 vCPUs (Intel Xeon).", "Together these used 6.1 vCPU-hours."]}}